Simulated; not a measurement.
{"formula": "Au2TaAl", "space_group": "P4mm", "property": "electric field gradients and quadrupole couplings", "method": {"name": "r²SCAN", "program": "dft", "known_error": "These runs use's own PAW data, which differ from the ground state's."}, "notes": ["The gradients are for atoms at rest. Vzz is the tensor's principal value of largest size. A coupling is the size of eQVzz/h, for the isotope's tabulated quadrupole moment Q (Stone, IAEA, INDC(NDS)-0833, 2021). A site's number counts its element's sites in the structure's order.", "Spin–orbit coupling is left out, which can move the gradients at and beside Au and Ta. In our tests it moved some heavy elements' by next to nothing, and Bi's in Bi₂Se₃ by over half."], "caution": "Some of these results are doubtful; see the notes after them.", "values": {"sites": {"Au1": {"Vzz_1e21_V_per_m2": 0.89, "asymmetry": 0.0, "Vzz_axis": "along c", "isotope": "197Au", "quadrupole_coupling_size_MHz": 11.8, "highest_NQR_line_MHz": 5.9}, "Au2": {"Vzz_1e21_V_per_m2": -4.77, "asymmetry": 0.0, "Vzz_axis": "along c", "isotope": "197Au", "quadrupole_coupling_size_MHz": 63.1, "highest_NQR_line_MHz": 31.5}, "Ta": {"Vzz_1e21_V_per_m2": 13.2, "asymmetry": 0.0, "isotope": "181Ta", "quadrupole_coupling_size_MHz": 1012, "highest_NQR_line_MHz": 217}, "Al": {"Vzz_1e21_V_per_m2": -0.76, "asymmetry": 0.0, "isotope": "27Al", "quadrupole_coupling_size_MHz": 2.71, "highest_NQR_line_MHz": 0.813}}}, "structure": {"cell": {"a": 2.944, "c": 7.72}, "sites": [["Au", "1a", 0, 0, 0], ["Au", "1b", 0.5, 0.5, 0.2835], ["Ta", "1a", 0, 0, 0.537], ["Al", "1b", 0.5, 0.5, 0.7822]], "relaxed_in": "r²SCAN", "starting_structure": "a calculated one from the Alexandria database"}, "ground_state": {"method": "r²SCAN", "program": "dft", "energy_above_hull_meV_per_atom": 35, "magnetic_order": "none"}, "notes_on_the_results": {"notes": ["At Au1, a coarser mesh of k-points changes the gradient by 6%.", "By Löwdin's projections in the DFT code, Au1's d orbitals hold 9.66 electrons, and dxy + dx²−y² − (dxz + dyz)/2 − dz² is 0.00, with z along the axis of Vzz; Au2's d orbitals hold 9.61 electrons, and dxy + dx²−y² − (dxz + dyz)/2 − dz² is +0.03, with z along the axis of Vzz. These counts move charge from anions to cations, so they compare only between sites with like neighbours, and to about 0.03 electron. A positive imbalance makes Vzz more positive, but uneven p orbitals, which aren't counted, often outweigh it.", "The gradient at Au1 and Au2 is less sure than the known error says. Those of linear gold(I) were 11 to 38% too small, and those of square-planar gold(III) up to 1.9 mm/s off, most of all where the measured one is near zero.", "At Ta and Al, a coarser mesh of k-points may change the gradient by up to a quarter, or by 0.04 × 10²¹ V/m² where it is small."]}, "run_times": {"this_property": ["r²SCAN single point with electric field gradients (4 atoms, 14,580 k-points): 2.3 min on 4 vCPUs (Intel Xeon).", "r²SCAN single point with electric field gradients on a coarser k-mesh as a check (4 atoms, 6,174 k-points): 90 s on 4 vCPUs (Intel Xeon).", "r²SCAN single point (4 atoms, 2,904 k-points): 19 s on 4 vCPUs (AMD EPYC).", "Together these used 17 vCPU-minutes."]}}